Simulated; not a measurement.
{"formula": "Ca3Mg4Pt4", "space_group": "Immm", "property": "optical response and colour of a metal", "method": {"name": "r²SCAN", "program": "dft", "known_error": "In our tests on 21 metals, its reflectance near 633 nm missed the measured one by 4 percentage points in the median, but by 19 to 28 in copper, TiN and AuAl₂, and in an earlier test by 38 in VN."}, "notes": ["The spectrum is that of independent particles, without local fields or spin–orbit coupling. The free electrons' damping isn't calculated, but taken as 0.1 eV. The transitions between bands are smeared by 0.1 eV, and their lifetimes, which would smooth peaks and dips, are left out.", "A reflectance is a flat surface's at normal incidence, and the colour is that of its mirror reflection in daylight. They and ε are means over polarisations. The film is free-standing and has that mean ε, and the sunlight is AM1.5G. The sphere is far smaller than the wavelength, and a value for a range is a mean over photon energy.", "The lowest plasmon is taken as the first energy at which ε₁ rises through zero with an ε₂ under 2, or under 5 if that zero is sharp. The strongest peak of energy loss can lie far higher. Over 8 eV ε₁ often grazes zero, so the plasmon can be many eV wide, and another zero could have counted. Its energy hasn't been tested against measurement."], "values": {"unscreened_plasma_energy_of_free_electrons_eV": 3.72, "least_unscreened_plasma_energy_over_polarisations_eV": 2.96, "polarisation_of_plasmon_and_onset": "along b", "lowest_plasmon_eV": 8.73, "interband_onset_eV": null, "reflectance_percent": {"450 nm": 48, "550 nm": 57, "633 nm": 62, "650 nm": 63}, "permittivity_at_633_nm": {"ε1": -8.2, "ε2": 15}, "interband_ε2": {"0.5 eV": 88, "0.75 eV": 37, "1 eV": 30, "1.25 eV": 29, "1.5 eV": 24, "2 eV": 14, "3 eV": 9.8, "5 eV": 3.7}, "plasmonic_quality_−ε1/ε2_at_633_nm": 0.55, "colour_CIELAB": {"L*": 80, "a*": 0, "b*": 8, "C*": 8}, "sunlight_absorbed_by_an_opaque_piece_percent": 38, "daylight_through_a_10_nm_film_percent": 33, "width_of_hyperbolic_range_eV": 0.0, "absorption_of_a_small_sphere_in_water_um2_per_um3": {"400 to 700 nm": 23, "700 to 1350 nm": 5.3}, "mean_interband_ε2_from_800_to_2500_nm": 37}, "structure": {"cell": {"a": 4.213, "b": 7.729, "c": 14.264}, "sites": [["Ca", "2a", 0, 0, 0], ["Ca", "4j", 0.5, 0, 0.383], ["Mg", "8l", 0, 0.3055, 0.3269], ["Pt", "4h", 0, 0.178, 0.5], ["Pt", "4i", 0, 0, 0.2257]], "relaxed_in": "r²SCAN", "starting_structure": "a calculated one from the Alexandria database"}, "ground_state": {"method": "r²SCAN", "program": "dft", "energy_above_hull_meV_per_atom": 45, "magnetic_order": "none"}, "notes_on_the_results": {"notes": ["The free electrons' plasma energy is 3.72 eV (3.6 along a, 4.5 along b and 3.0 along c). The plasmon is given for light polarised along b, where the crystal conducts best. With the transitions between bands, the lowest plasmon lies at 8.73 eV, where that polarisation's ε₁ rises through zero and ε₂, with the free electrons' part, is 1.3.", "For light polarised along b, the ε₂ of the transitions between bands is already over 1 at 0.3 eV, the lowest energy that is looked at, so no onset is given. A clear window, in which it stays under 1 just above the plasmon, is looked for only where the plasmon lies under 5 eV.", "At 633 nm, depending on the polarisation, it reflects 60% along a, 64% along b and 63% along c, a contrast of 5 points by the unrounded values.", "The absorption of a small sphere of it in water has no strong, clear peak between 0.5 and 5 eV, but rises to 139 μm² per μm³ by 5 eV. The sphere's plasmon needs ε₁ near −3.5 and a small ε₂.", "From 1.07 eV to 1.36 eV, ε₁ is negative for one polarisation and positive for another, and that is the widest of several such stretches. But to count as hyperbolic it has to be larger in size than ε₂ in both, and no such range is 0.05 eV wide. Within that stretch it comes nearest at 1.24 eV, where ε is 7.2 + 28i along a, −18 + 30i along b and −2.9 + 30i along c."]}, "run_times": {"this_property": ["r²SCAN single point with independent-particle optics (11 atoms, 240 k-points, 60-point k-mesh for the optics, 175 bands, k·p interpolation between the k-points): 1.8 min on 4 vCPUs (AMD EPYC)."]}}